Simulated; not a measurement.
{"formula": "CaLa2Si6", "space_group": "P6/mmm", "property": "electric field gradients and quadrupole couplings", "method": {"name": "r²SCAN", "program": "dft", "known_error": "In our tests on 74 crystals, 83 quadrupole couplings of various elements lay typically 10% from the measured ones, and within 25% four times in five, though small ones can be far off."}, "caution": "Some of these results are doubtful; see the notes after them.", "structure": {"cell": {"a": 7.103, "c": 4.395}, "sites": [["Ca", "1a", 0, 0, 0], ["La", "2c", "1/3", "2/3", 0], ["Si", "6k", 0.333, 0, 0.5]], "relaxed_in": "r²SCAN", "starting_structure": "a calculated one from the Alexandria database"}, "values": {"sites": null}, "ground_state": {"method": "r²SCAN", "program": "dft", "energy_above_hull_meV_per_atom": 51, "magnetic_order": "none"}, "notes_on_the_results": {"notes": ["The gradients are for atoms at rest. Vzz is the tensor's principal value of largest size, in 10²¹ V/m², and η its asymmetry. C_Q is the size of eQVzz/h, for ¹³⁹La, which has spin 7/2 and Q = +206 mb (Stone, IAEA, INDC(NDS)-0833, 2021). None is given as a value, since a gradient at La didn't settle.", "The gradient at La didn't settle, since its Vzz of about −0.08 changes by 0.17 on a coarser mesh of k-points.", "Vzz at other sites: Ca −0.18, Si −2.84.", "At another element's site that isn't called unsure, a coarser mesh of k-points may change the gradient by up to a quarter, or by 0.04 × 10²¹ V/m² where it is small."]}, "run_times": {"this_property": ["r²SCAN single point with electric field gradients (9 atoms, 2,736 k-points): 9 s on 16 vCPUs (AMD EPYC).", "r²SCAN single point with electric field gradients (9 atoms, 1,215 k-points): 17 s on 4 vCPUs (AMD EPYC).", "Together these used 3.5 vCPU-minutes."]}}